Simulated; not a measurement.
{"formula": "Cu3SbSe3", "space_group": "Pnma", "property": "point defect", "of": {"defect": "Te on Sb's site"}, "method": {"name": "DD-RSH-CAM supercell at one k-point, with the atoms held where r²SCAN left them after a search in PBEsol, and corrected for its size", "program": "VASP 6.6.1, with our DFT code for the band gap and the permittivities, and pydefect 0.10.1 for the correction", "known_error": "Seventeen donors' levels were 0.19 eV from measured ones on average, but the six deeper than 0.1 eV were 0.4 off and the worst 1.7."}, "notes": ["Charges from +1 to −1 were calculated, in a supercell of 56 atoms whose images lie 10.5 Å apart. There, at one mean-value k-point, away from Γ, VASP relaxed 13 defect structures with PBEsol, and then, with r²SCAN, the best at each charge that the defect held. A relaxation stops, often at its first step in the second functional, once it is predicted to gain under 4 meV more in the first or 8 meV in the second, and that gain is counted. One that runs out of steps may have up to 50 meV left. The size correction (after Kumagai and Oba) uses a static permittivity of 12.2 to 18.9 by axis.", "Only the nearest neighbours are listed, so longer bonds may be left out.", "The remaining notes are on the crystal's structure and ground state.", "r²SCAN puts Cu's and Ag's filled d levels too high, so such a compound's gap is typically 0.6 to 1.1 eV too narrow, and can close."], "caution": "Some of these results are doubtful; see the notes after them.", "values": {"host_band_gap_eV": 1.58, "stable_charges": [1, -1], "transition_levels": [{"charges": "+1/-1", "above_valence_band_eV": 0.52, "below_conduction_band_eV": 1.06}]}, "structure": {"cell": {"a": 8.017, "b": 10.604, "c": 6.829}, "sites": [["Cu", "4c", 0.209, 0.25, 0.0532], ["Cu", "8d", 0.1034, 0.0508, 0.2269], ["Sb", "4c", 0.2472, 0.25, 0.6165], ["Se", "4c", 0.0089, 0.25, 0.3555], ["Se", "8d", 0.1576, 0.0598, 0.8449]], "relaxed_in": "r²SCAN", "starting_structure": "a measured one from the Crystallography Open Database"}, "ground_state": {"method": "r²SCAN", "program": "our DFT code", "energy_above_hull_meV_per_atom": 31, "magnetic_order": "none"}, "notes_on_the_results": {"notes": ["VASP then ran DD-RSH-CAM on three of the defect's structures and on the perfect cell, with the atoms held. Those are the states that were stable in r²SCAN or might become so, and the hybrid hasn't tested any other charge. The valence-band top is the perfect cell's highest level, moved by r²SCAN's step from its k-point to the true top, and the gap of 1.6 eV is DD-RSH-CAM's by our DFT code. These values leave out spin–orbit coupling, which narrows the ground state's gap by 0.03 eV. DD-RSH-CAM's share of exact exchange falls from 100% at short range to 8% at long range, which is the inverse of the crystal's electronic permittivity, and is half way between at 0.4 Å. In our tests DD-RSH-CAM gives Cu₂O its measured gap, but makes those of CuCl, CuBr and CuI 0.5 to 0.8 eV too wide.", "As the Fermi level rises through the gap, the defect's charge goes from +1 to −1. (+1/−1) lies 0.52 eV above the valence-band top and 1.06 eV below the conduction-band bottom. It takes more than one electron at once (negative U), and there the charge 0 lies 0.17 eV higher.", "Counting from the valence-band top, the study from r²SCAN's energies, in HSE06's gap of 1.3 eV, has (+1/−1) at 0.48 eV. That puts (+1/−1) 0.84 eV below HSE06's conduction-band bottom.", "At a charge of +1, it has 3 Se at 2.60 to 2.65 Å and 1 Cu at 2.99 Å, where Sb had 3 Se at 2.61 to 2.65 Å and 1 Cu at 3.00 Å. At a charge of −1, it has 3 Se at 2.73 to 2.78 Å, 1 Cu at 2.80 Å and 1 Sb at 3.32 Å, where Sb had 3 Se at 2.61 to 2.65 Å and 1 Cu at 3.00 Å, and lies 1.0 Å off the site.", "At a charge of −1, DD-RSH-CAM leaves a force of 0.7 eV/Å, net of any in the perfect cell, on an atom, so that state might gain up to some tenths of an eV by relaxing."]}, "run_times": {"this_property": ["Our DFT code, r²SCAN DFPT permittivity and Born charges with their ground state (28 atoms, 54 k-points, further k-points of its own for the field's response): 4.5 min on 16 vCPUs (AMD EPYC).", "Our DFT code, RPA@r²SCAN dielectric matrix at one q-point with its ground state (28 atoms, 2 k-points, 2,422 empty bands, 100 eV screening cutoff): 1.7 min on 16 vCPUs (AMD EPYC).", "Our DFT code, DD-RSH-CAM single point (28 atoms, 36 k-points): 19 min on 32 vCPUs (Intel Xeon).", "Our DFT code, DD-RSH-CAM's screened stand-in single point with band energies (28 atoms, 36 k-points, bands at 4 k-points): 12 min on 32 vCPUs (AMD EPYC).", "Our DFT code, HSE06 single point with band energies (28 atoms, 36 k-points, bands at 4 k-points): 9.9 min on 32 vCPUs (AMD EPYC).", "Our DFT code, r²SCAN single point with band energies (28 atoms, 54 k-points, bands at 4 k-points): 16 s on 16 vCPUs (AMD EPYC).", "Our DFT code, r²SCAN DFPT Γ-point phonons, permittivity and Born charges with their ground state (28 atoms, 54 k-points, further k-points of its own for the field's response): 7.7 min on 16 vCPUs (AMD EPYC).", "pydefect, finite-size charge corrections, 14 runs: 2 to 3 s each on 4 vCPUs (Intel Xeon), summing to 35 s.", "Its runs, timed or not, include those on the perfect crystal, and the semilocal search for the defect's structures."]}}